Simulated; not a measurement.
{"property": "core-level binding energies and their shifts (XPS)", "surface": "bare RuAl(110)", "species": "WF6 (tungsten hexafluoride), after a reaction on the surface. It is split into F4W (bonded to the surface's Al and Ru) and 2 × F (bonded to the surface's Al and Ru). Within the adsorbate 2 W–F bonds opened.", "structure_from": "r²SCAN+rVV10 in our DFT code relaxed it, after a search with a learned potential. That search was for the whole adsorbate and met this product on the way, so other products may lie lower, and the barrier to it wasn't calculated. In that functional it lies at -2.74 eV from the clean slab and the free adsorbate.", "series": ["Core levels of the products of the adsorption of compounds of W on bare RuAl(110), changing the ligands", "Core levels of the products of the adsorption of the compounds MF6 on bare RuAl(110), changing the central atom M", "Core levels of the products of the adsorption of WF6 on bare silicides and aluminides, changing the compound"], "slab": "The slab was cut from the bulk crystal, with 4 atomic layers. The lowest 2 are held at the bulk's places. Here its cell has 32 Ru, 32 Al, W and 6 F in all, on 1.00 nm², which makes 1.00 of the added species per nm².", "definition": "A binding energy is the energy that takes one electron out of that atom's core shell, with the other electrons relaxed and the nuclei held, as in the main line of an X-ray photoelectron spectrum (XPS). It counts from the Fermi level. For a shift from a gas, the clean face's work function is added. A shift is this line less the other, so that a positive one is a higher binding energy. Its initial-state part is the change in the depth of the shell's Kohn–Sham level without a hole, and its final-state part is the rest, which is negative where the hole is better screened. Satellites, multiplets and vibrations are left out.", "method": "Plane-wave PAW DFT in VASP 6.6.1, in r²SCAN, RPBE and PBEsol, all on that one structure, with a cutoff of 450 eV, real-space projectors, Gaussian smearing of 0.15 eV, a Γ-centred 3×3 mesh, and the Coulomb kernel cut off across the vacuum. The PAW files are Ru, Al_GW, W_sv_GW and F. Each energy is the difference of two self-consistent total energies, with and without the hole (ΔSCF). The hole is spherical and has no spin, and the rest of the core is frozen. The runs have no spin. The electron goes to the Fermi level. Our own classical correction, for a charge and its mirror image with the calculated dipole, takes out the repulsion of the hole's periodic images. Charges are Bader's, from critic2, and count the hole's own. They're only a rough guide to a shift, since a hole makes its atom's basin swell, and the border between two atoms of one element moves easily. So a species' gain of Bader electrons overstates what the hole draws from the slab, most of all where its atom is bonded to the surface. A bond here is a distance within about 0.4 Å of the sum of two covalent radii.", "scale": "The calculation gives only differences, so each functional is made to match one measured line of each element, which no shift depends on: W 4f7/2 at 31.4 eV from the Fermi level in tungsten (as given by the X-Ray Data Booklet); F 1s at 694.31 eV in HF gas (as given by Beach, 1985); Al 2p3/2 at 72.7 eV from the Fermi level in aluminium (as given by Preobrajenski et al., 2021); Ru 3d5/2 at 280 eV from the Fermi level in ruthenium (as given by the X-Ray Data Booklet).", "known_errors": "Our lab check was on faces of metals, clean and with atoms or small molecules. r²SCAN missed 19 measured shifts of the substrate's own top atoms by 0.07 eV on average, or 20% of their mean size (RPBE by 0.06 eV and PBEsol by 0.06 eV), and by 0.1 at most, and had the right sign in 15 of the 15 of 0.2 eV or more. It missed 34 binding energies by 0.20 eV on average, or 0.05% (RPBE by 0.26 eV and PBEsol by 0.27 eV), and by 0.7 at most. In a change of those from one species or surface to another it missed by 0.29 eV, or 23% of the changes' mean size. That met our own marks. It had no case like this one, with such a species on this sort of substrate, so these values' errors may be larger. A transition metal's own line in a compound is less sure: r²SCAN missed 6 measured shifts of Ti, Cr, Fe and Co between gases by 0.45 eV on average, or 18% (HSE06 by 0.30 eV). The scale of W, Al and Ru is set in a metallic crystal, and carries over to other materials less well. On such scales r²SCAN's binding energies of gases were off from measurements by -0.1 to +0.1 eV for Sn, -1.2 to -0.3 eV for Ti, -1.1 to -0.3 eV for Cr, +0.3 to +0.4 eV for Fe and +0.2 to +0.9 eV for Co (at most 0.3%), and no other element was tested. A distance between such a line and another element's has that error too, and shifts between like compounds should be surer. On the molecules by which we chose the PAW files, r²SCAN's shifts differed on average from those of all-electron PySCF, whose whole core relaxes, by 0.07 eV for W (1%; 4 molecules; 0.03 eV in the final-state part alone), 0.03 eV for F (3%; 8 molecules; 0.01 eV in the final-state part alone), 0.15 eV for Al (6%; 6 molecules; 0.09 eV in the final-state part alone) and 0.34 eV for Ru (5%; 3 molecules; 0.07 eV in the final-state part alone). In tests on Al, Cu or Ru, a line moved by 0.02 eV on average and 0.07 at most with the holes twice as far apart, at the same coverage (6 holes, in PBEsol); by 0.01 eV on average and 0.02 at most with a finer k-mesh (6 holes, in PBEsol); by 0.04 eV on average and 0.14 at most with a cutoff of 600 eV and exact projectors (6 holes, in r²SCAN). At the top of a tall species the holes' distance moved one by 0.11 eV. No thicker slab of a metal was tested. No shift of a surface species from a free molecule was checked against measurements, and such a one also has the error of the face's vacuum level. The lines are for this coverage, and include the field of the species in the other cells. In three PBEsol tests outside metals, a quarter of the coverage moved a line by 0.14 to 0.37 eV, or 14 to 27% of the species' change to the vacuum level. A line also depends on its structure: bonds 0.02 Å shorter moved one molecule's Hf 4f by 0.22 eV.", "not_calculated": "The lines of 1 further sort of atom in or beside the species.", "substrate": {"about": "Its own lines are of a hole in a supercell of 128 atoms of the bulk crystal, at the slab's calculated lattice. The scales' crystals have lattices of their own, so even a pure metal's line can differ a little from the one that sets its scale.", "binding_energy_eV": {"Ru 3d5/2": {"r²SCAN": 278.67, "RPBE": 278.71, "PBEsol": 278.68}, "Al 2p3/2": {"r²SCAN": 71.62, "RPBE": 71.71, "PBEsol": 71.67}}, "clean_face's_work_function_eV": {"r²SCAN": 4.75, "RPBE": 4.58, "PBEsol": 4.8}, "work_function_with_the_species_in_r²SCAN_eV": 5.21}, "lines": [{"line": "W 4f7/2", "atom": "W1", "which_is": "W in F4W, bonded to 4 F, and to Ru of the surface", "atoms_like_it_with_itself": 1, "bond_lengths_ang": {"F": [1.84, 1.86, 1.93, 2.01], "surface Ru": [2.28]}, "height_over_the_clean_face's_outermost_heavy_atom_ang": 2.2, "binding_energy_eV": {"r²SCAN": 33.63, "RPBE": 33.49, "PBEsol": 33.45}, "shifts": [{"from": "free WF6's W bonded to 6 F", "eV": {"r²SCAN": -7.49, "RPBE": -7.11, "PBEsol": -6.93}, "initial-state_part_in_r²SCAN_eV": -3.15, "final-state_part_in_r²SCAN_eV": -4.34}], "in_r²SCAN": {"bader_charge_without_and_with_the_hole_e": [2.25, 1.85], "species'_gain_of_bader_electrons_with_the_hole": 1.27, "correction_for_the_hole's_images_already_included_eV": 0.0}}, {"line": "F 1s", "atom": "F2", "which_is": "F, bonded to 2 Al and Ru of the surface", "atoms_like_it_with_itself": 1, "bond_lengths_ang": {"surface Al": [1.87, 2.0], "surface Ru": [2.41]}, "height_over_the_clean_face's_outermost_heavy_atom_ang": 1.4, "binding_energy_eV": {"r²SCAN": 684.68, "RPBE": 684.61, "PBEsol": 684.72}, "shifts": [{"from": "free WF6's F bonded to W", "eV": {"r²SCAN": -3.97, "RPBE": -3.94, "PBEsol": -3.82}, "initial-state_part_in_r²SCAN_eV": -1.16, "final-state_part_in_r²SCAN_eV": -2.81}], "in_r²SCAN": {"bader_charge_without_and_with_the_hole_e": [-0.89, -0.14], "species'_gain_of_bader_electrons_with_the_hole": 0.32, "correction_for_the_hole's_images_already_included_eV": -0.01}}, {"line": "F 1s", "atom": "F3", "which_is": "F, bonded to Al and Ru of the surface", "atoms_like_it_with_itself": 1, "bond_lengths_ang": {"surface Al": [1.77], "surface Ru": [2.2]}, "height_over_the_clean_face's_outermost_heavy_atom_ang": 1.5, "binding_energy_eV": {"r²SCAN": 684.22, "RPBE": 684.15, "PBEsol": 684.28}, "shifts": [{"from": "free WF6's F bonded to W", "eV": {"r²SCAN": -4.43, "RPBE": -4.41, "PBEsol": -4.26}, "initial-state_part_in_r²SCAN_eV": -1.8, "final-state_part_in_r²SCAN_eV": -2.63}], "in_r²SCAN": {"bader_charge_without_and_with_the_hole_e": [-0.81, -0.09], "species'_gain_of_bader_electrons_with_the_hole": 0.4, "correction_for_the_hole's_images_already_included_eV": -0.01}}, {"line": "F 1s", "atom": "F4", "which_is": "F in F4W, bonded to W, and to Al of the surface", "atoms_like_it_with_itself": 1, "bond_lengths_ang": {"W": [2.01], "surface Al": [1.96]}, "height_over_the_clean_face's_outermost_heavy_atom_ang": 2.1, "binding_energy_eV": {"r²SCAN": 685.18, "RPBE": 685.11, "PBEsol": 685.21}, "shifts": [{"from": "free WF6's F bonded to W", "eV": {"r²SCAN": -3.47, "RPBE": -3.45, "PBEsol": -3.33}, "initial-state_part_in_r²SCAN_eV": -0.88, "final-state_part_in_r²SCAN_eV": -2.59}], "in_r²SCAN": {"bader_charge_without_and_with_the_hole_e": [-0.79, -0.08], "species'_gain_of_bader_electrons_with_the_hole": 0.61, "correction_for_the_hole's_images_already_included_eV": -0.01}}, {"line": "F 1s", "atom": "F5", "which_is": "F in F4W, bonded to W, and to Ru of the surface", "atoms_like_it_with_itself": 1, "bond_lengths_ang": {"W": [1.93], "surface Ru": [2.32]}, "height_over_the_clean_face's_outermost_heavy_atom_ang": 2.3, "binding_energy_eV": {"r²SCAN": 684.77, "RPBE": 684.73, "PBEsol": 684.83}, "shifts": [{"from": "free WF6's F bonded to W", "eV": {"r²SCAN": -3.88, "RPBE": -3.83, "PBEsol": -3.71}, "initial-state_part_in_r²SCAN_eV": -0.96, "final-state_part_in_r²SCAN_eV": -2.92}], "in_r²SCAN": {"bader_charge_without_and_with_the_hole_e": [-0.66, -0.03], "species'_gain_of_bader_electrons_with_the_hole": 0.68, "correction_for_the_hole's_images_already_included_eV": -0.01}}, {"line": "F 1s", "atom": "F6", "which_is": "F in F4W, bonded to W", "atoms_like_it_with_itself": 2, "bond_lengths_ang": {"W": [1.86]}, "height_over_the_clean_face's_outermost_heavy_atom_ang": 3.0, "binding_energy_eV": {"r²SCAN": 684.67, "RPBE": 684.68, "PBEsol": 684.74}, "shifts": [{"from": "free WF6's F bonded to W", "eV": {"r²SCAN": -3.97, "RPBE": -3.87, "PBEsol": -3.81}, "initial-state_part_in_r²SCAN_eV": -1.29, "final-state_part_in_r²SCAN_eV": -2.68}], "in_r²SCAN": {"bader_charge_without_and_with_the_hole_e": [-0.63, 0.01], "species'_gain_of_bader_electrons_with_the_hole": 0.77, "range_of_the_like_atoms'_initial-state_shifts_from_this_one_eV": [0.0, 0.21], "correction_for_the_hole's_images_already_included_eV": -0.04}}, {"line": "Al 2p3/2", "atom": "Al7", "which_is": "surface Al bonded to 6 Ru and Al, and to 2 F of the species", "atoms_like_it_with_itself": 1, "bond_lengths_ang": {"Ru": [2.55, 2.57, 2.64, 2.71, 2.77, 2.78], "Al": [2.87], "species F": [1.77, 2.0]}, "height_over_the_clean_face's_outermost_heavy_atom_ang": 0.2, "binding_energy_eV": {"r²SCAN": 72.99, "RPBE": 73.01, "PBEsol": 72.94}, "shifts": [{"from": "the substrate's own line", "eV": {"r²SCAN": 1.37, "RPBE": 1.3, "PBEsol": 1.27}, "initial-state_part_in_r²SCAN_eV": 1.2, "final-state_part_in_r²SCAN_eV": 0.17}], "in_r²SCAN": {"bader_charge_without_and_with_the_hole_e": [2.1, 1.17], "correction_for_the_hole's_images_already_included_eV": 0.0}}, {"line": "Ru 3d5/2", "atom": "Ru8", "which_is": "surface Ru bonded to 6 Al and 4 Ru, and to F of the species", "atoms_like_it_with_itself": 3, "bond_lengths_ang": {"Al": [2.51, 2.58, 2.6, 2.6, 2.61, 2.62], "Ru": [2.97, 2.99, 3.01, 3.02], "species F": [2.32]}, "height_over_the_clean_face's_outermost_heavy_atom_ang": 0.1, "binding_energy_eV": {"r²SCAN": 278.63, "RPBE": 278.65, "PBEsol": 278.65}, "shifts": [{"from": "the substrate's own line", "eV": {"r²SCAN": -0.04, "RPBE": -0.05, "PBEsol": -0.03}, "initial-state_part_in_r²SCAN_eV": 0.07, "final-state_part_in_r²SCAN_eV": -0.11}], "in_r²SCAN": {"bader_charge_without_and_with_the_hole_e": [-1.58, -1.42], "range_of_the_like_atoms'_initial-state_shifts_from_this_one_eV": [-0.17, 0.04], "correction_for_the_hole's_images_already_included_eV": 0.0}}, {"line": "Ru 3d5/2", "atom": "Ru9", "which_is": "surface Ru bonded to 6 Al and 4 Ru, and to W of the species", "atoms_like_it_with_itself": 1, "bond_lengths_ang": {"Al": [2.55, 2.57, 2.57, 2.64, 2.68, 2.68], "Ru": [2.97, 2.97, 3.0, 3.02], "species W": [2.28]}, "height_over_the_clean_face's_outermost_heavy_atom_ang": 0.1, "binding_energy_eV": {"r²SCAN": 279.49, "RPBE": 279.46, "PBEsol": 279.4}, "shifts": [{"from": "the substrate's own line", "eV": {"r²SCAN": 0.83, "RPBE": 0.75, "PBEsol": 0.72}, "initial-state_part_in_r²SCAN_eV": 0.64, "final-state_part_in_r²SCAN_eV": 0.19}], "in_r²SCAN": {"bader_charge_without_and_with_the_hole_e": [-1.87, -1.84], "correction_for_the_hole's_images_already_included_eV": 0.0}}, {"line": "Al 2p3/2", "atom": "Al10", "which_is": "surface Al bonded to 6 Ru and Al, and to F of the species", "atoms_like_it_with_itself": 1, "bond_lengths_ang": {"Ru": [2.54, 2.59, 2.62, 2.62, 2.65, 2.68], "Al": [2.93], "species F": [1.96]}, "height_over_the_clean_face's_outermost_heavy_atom_ang": 0.1, "binding_energy_eV": {"r²SCAN": 72.45, "RPBE": 72.51, "PBEsol": 72.46}, "shifts": [{"from": "the substrate's own line", "eV": {"r²SCAN": 0.83, "RPBE": 0.8, "PBEsol": 0.79}, "initial-state_part_in_r²SCAN_eV": 0.91, "final-state_part_in_r²SCAN_eV": -0.08}], "in_r²SCAN": {"bader_charge_without_and_with_the_hole_e": [1.94, 0.68], "correction_for_the_hole's_images_already_included_eV": 0.0}}], "agreement_of_the_functionals": {"shifts_whose_sign_they_agree_on": 9, "shifts_whose_sign_they_disagree_on": 0, "other_shifts_within_0.1_eV_of_zero_in_one_or_more": 1, "their_mean_span": "0.16 eV, or 5% of the shifts' mean size"}, "clean_face's_top_atoms'_binding_energies_in_r²SCAN_eV": ["Ru bonded to 6 Al and 4 Ru, 0.0 Å deep: 278.53", "Al bonded to 6 Ru and 4 Al, 0.0 Å deep: 71.71", "Al bonded to 8 Ru and 6 Al, 2.1 Å deep: 71.68", "Ru bonded to 8 Al and 6 Ru, 2.1 Å deep: 278.81"], "structure": {"about": "In Å, with z along the outward normal. The atoms with lines are numbered, and the rest of the species and the slab's nearest atoms follow.", "cell_ang": [[11.907, 0.0, 0.0], [-5.954, 8.42, 0.0], [0.0, 0.0, 20.0]], "atoms": ["W1 0.00 0.00 0.00", "F2 3.90 -1.56 -0.82", "F3 1.73 -2.86 -0.72", "F4 -0.73 -1.86 -0.16", "F5 -1.88 0.38 0.11", "F6 0.27 1.66 0.79", "Al7 2.29 -1.77 -1.99", "Ru8 -2.25 0.21 -2.17", "Ru9 0.72 0.23 -2.15", "Al10 -0.82 -1.97 -2.11", "F 1.36 -0.74 0.98", "Al 5.16 -1.93 -2.15", "Ru 0.78 -4.08 -2.28", "Ru 3.73 0.34 -2.29", "Al -3.76 2.22 -2.28", "Ru -2.28 -4.04 -2.25", "Al -0.75 2.33 -2.30", "Al 2.18 2.33 -2.22", "Al -3.74 -1.90 -2.23", "Ru 0.73 -1.94 -4.19", "Al -0.78 0.17 -4.32", "Al -3.74 0.17 -4.32", "Ru -2.24 -1.91 -4.30", "Ru 3.68 -1.92 -4.23", "Al 2.23 0.19 -4.36", "Ru 3.68 -4.14 -2.29", "Ru -2.26 2.27 -4.34", "Ru 0.73 2.30 -4.33", "Ru -5.27 0.17 -2.27", "Al -0.77 -4.03 -4.34", "Al 2.21 -4.05 -4.36"]}, "run_times": ["the ground state of a slab in VASP, in PBEsol and then RPBE and then r²SCAN (71 atoms): 1,932 s on 16 vCPUs (AMD EPYC).", "a core hole of a slab in VASP, in PBEsol and then RPBE and then r²SCAN, 10 runs (71 atoms): 1,007 to 2,242 s each on 16 vCPUs (AMD EPYC, Intel Xeon)."]}